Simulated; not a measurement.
{"formula": "C13H14F2N6O2", "space_group": "P-1", "property": "relaxed structure and formation energy", "method": {"name": "r²SCAN+rVV10", "program": "dft", "known_error": "On molecular and organic crystals with hydrogen in our tests, none with a Hubbard U, it put 14 formation energies 0.1 eV per atom below their measured enthalpies, and made volumes 5% too small, on average. Its competing phases and elements may have used any of our builds. Put on one zero, their energies agreed within 0.13 meV per atom in nine of ten, but about one magnetic run in fifty ended in another state."}, "notes": ["The hull is built from a list of measured and predicted phases of these elements, in the same method. Most of those were relaxed by a learned potential and then loosely by DFT, which in a few left the potential's cell as it was.", "The formation energy leaves out zero-point energy, which matters with so much hydrogen.", "The cohesive energy is relative to free atoms, and not to free molecules.", "An organic compound can lie far above the hull and still keep, since its bonds change only over high barriers.", "The groups are judged by their atoms' distances, and leave out bonds to metals.", "A label such as C1 counts that element's sites, in the structure's order.", "The formation energy is relative to graphite, H₂ molecules, O₂ molecules, N₂ molecules and F₂ molecules.", "Our list of phases has no other structure of this formula, so none was compared.", "In a crystal of molecules, the gap in r²SCAN+rVV10 was typically 35 to 45% narrower than by G₀W₀ in our tests."], "values": {"formation_energy_eV_per_atom": -0.242, "energy_above_hull_meV_per_atom": 290, "cohesive_energy_eV_per_atom": 4.81, "band_gap_eV": 4.45, "gap_is_direct": false, "least_direct_gap_eV": 4.47, "density_g_per_cm3": 1.56, "volume_Å3_per_atom": 9.36, "magnetic_order": "none", "covalent_groups_of_non_metals_per_formula_unit": {"C13H12F2N6O": 1, "H2O": 1}, "dimensions_of_bonding": 0, "is_polar": false, "nearest_neighbours_Å": {"H–O": 0.99, "C–H": 1.08, "C–N": 1.32, "C–F": 1.34, "C–C": 1.38, "C–O": 1.4}, "neighbours": {"C1 and C10": "1 F at 1.34 to 1.36 Å and 2 C at 1.38 to 1.39 Å", "C2, C8, C12 and C13": "1 H at 1.08 Å and 2 N at 1.32 to 1.36 Å (N–C–N 110 to 114°)", "C3, C5 and C9": "1 H at 1.08 Å and 2 C at 1.38 to 1.40 Å (C–C–C 117 to 122°)", "C4": "3 C (1 at 1.39, 1 at 1.40 and 1 at 1.52 Å)", "C6": "1 O at 1.40 Å and 3 C (1 at 1.52 and 2 at 1.54 Å)", "C7 and C11": "2 H at 1.09 Å (109 to 110° apart), 1 N at 1.45 Å and 1 C at 1.54 Å (N–C–C 110 to 113°)", "H1, H5, H6, H7, H8, H9, H10, H11, H12, H13 and H14": "1 C at 1.08 to 1.09 Å", "H2": "1 O at 1.00 Å, facing 1 O at 1.65 Å (O–H···O 171°)", "H3 and H4": "1 O at 0.99 Å, facing 1 N at 1.78 to 1.80 Å (O–H···N 167 to 176°)", "O1": "2 H at 0.99 Å (102° apart)", "O2": "1 H at 1.00 Å and 1 C at 1.40 Å", "N1 and N3": "2 C at 1.32 to 1.36 Å (103 to 104° apart)", "N2 and N4": "2 C at 1.34 to 1.45 Å and 1 N at 1.36 Å", "N5 and N6": "1 C at 1.32 Å and 1 N at 1.36 Å (C–N–N 103°)", "F1 and F2": "1 C at 1.34 to 1.36 Å"}, "lowest_mixture_of_other_formulas": [{"formula": "NH4F", "space_group": "P-43m", "share_of_atoms": 0.324, "formation_energy_eV_per_atom": -0.962, "structure_is_from": "our own calculations"}, {"formula": "C", "share_of_atoms": 0.324}, {"formula": "NH4CH2O2N", "space_group": "Ibam", "share_of_atoms": 0.297, "formation_energy_eV_per_atom": -0.731, "structure_is_from": "the Materials Project"}, {"formula": "N2", "space_group": "P4_2/mnm", "share_of_atoms": 0.054, "formation_energy_eV_per_atom": -0.047, "structure_is_from": "the Materials Project"}], "energy_above_that_mixture_meV_per_atom": 290}, "structure": {"cell": {"a": 5.495, "b": 11.53, "c": 11.8, "alpha": 71.16, "beta": 78.07, "gamma": 85.63}, "sites": [["C", "2i", 0.0496, 0.3239, 0.0931], ["C", "2i", 0.0549, 0.9616, 0.6794], ["C", "2i", 0.0896, 0.6927, 0.0796], ["C", "2i", 0.1094, 0.2293, 0.8996], ["C", "2i", 0.1218, 0.6451, 0.983], ["C", "2i", 0.1485, 0.1809, 0.7914], ["C", "2i", 0.1645, 0.0395, 0.8387], ["C", "2i", 0.2293, 0.4465, 0.5966], ["C", "2i", 0.252, 0.2481, 0.0761], ["C", "2i", 0.2764, 0.2036, 0.9788], ["C", "2i", 0.3867, 0.2369, 0.7005], ["C", "2i", 0.4266, 0.5462, 0.6682], ["C", "2i", 0.4116, 0.8961, 0.6211], ["H", "2i", -0.0163, 0.0079, 0.8951], ["H", "2i", 0.0172, 0.7852, 0.3514], ["H", "2i", 0.0334, 0.8253, 0.527], ["H", "2i", 0.0651, 0.6895, 0.5356], ["H", "2i", 0.111, 0.4169, 0.5492], ["H", "2i", 0.1414, 0.0161, 0.3064], ["H", "2i", 0.2187, 0.6678, 0.1419], ["H", "2i", 0.2749, 0.5835, 0.9678], ["H", "2i", 0.3088, 0.006, 0.8922], ["H", "2i", 0.3847, 0.2231, 0.1363], ["H", "2i", 0.4048, 0.2105, 0.6181], ["H", "2i", 0.4366, 0.1461, 0.4267], ["H", "2i", 0.4477, 0.7921, 0.2602], ["H", "2i", 0.4968, 0.6213, 0.6875], ["O", "2i", 0.032, 0.2365, 0.5005], ["O", "2i", 0.0588, 0.7858, 0.2648], ["N", "2i", 0.1753, 0.906, 0.6014], ["N", "2i", 0.2128, 0.9842, 0.7421], ["N", "2i", 0.2584, 0.56, 0.5949], ["N", "2i", 0.3737, 0.3693, 0.6664], ["N", "2i", 0.444, 0.9428, 0.7054], ["N", "2i", 0.5014, 0.4322, 0.7141], ["F", "2i", 0.0228, 0.3687, 0.187], ["F", "2i", 0.4774, 0.1311, 0.9612]], "relaxed_in": "r²SCAN+rVV10", "before_relaxation": {"source": "a measured one from the Crystallography Open Database", "space_group": "P-1", "cell": {"a": 5.571, "b": 11.687, "c": 12.149, "alpha": 70.99, "beta": 78.91, "gamma": 84.63}, "sites": [["C", "2i", 0.0367, 0.3202, 0.0814], ["C", "2i", 0.0705, 0.9572, 0.6822], ["C", "2i", 0.0906, 0.6968, 0.0899], ["C", "2i", 0.1111, 0.2261, 0.8932], ["C", "2i", 0.1293, 0.6493, 0.9958], ["C", "2i", 0.1554, 0.177, 0.7884], ["C", "2i", 0.1813, 0.0373, 0.8353], ["C", "2i", 0.2266, 0.4413, 0.5966], ["C", "2i", 0.241, 0.2457, 0.068], ["C", "2i", 0.2728, 0.2016, 0.9731], ["C", "2i", 0.386, 0.2328, 0.7011], ["C", "2i", 0.4118, 0.5392, 0.6691], ["C", "2i", 0.4236, 0.8957, 0.6233], ["H", "2i", 0.006, 0.0056, 0.8907], ["H", "2i", 0.0076, 0.7929, 0.35], ["H", "2i", 0.037, 0.8235, 0.5246], ["H", "2i", 0.058, 0.695, 0.5312], ["H", "2i", 0.115, 0.4134, 0.5486], ["H", "2i", 0.12, 0.0224, 0.3038], ["H", "2i", 0.2175, 0.6728, 0.1516], ["H", "2i", 0.286, 0.588, 0.983], ["H", "2i", 0.3269, 0.0053, 0.8868], ["H", "2i", 0.369, 0.2214, 0.1276], ["H", "2i", 0.4036, 0.2068, 0.622], ["H", "2i", 0.427, 0.1448, 0.422], ["H", "2i", 0.4534, 0.796, 0.2592], ["H", "2i", 0.476, 0.6134, 0.6891], ["O", "2i", 0.0241, 0.2322, 0.5014], ["O", "2i", 0.0512, 0.7917, 0.2674], ["N", "2i", 0.188, 0.903, 0.6059], ["N", "2i", 0.2278, 0.9818, 0.7416], ["N", "2i", 0.2496, 0.5536, 0.5949], ["N", "2i", 0.3674, 0.3642, 0.6671], ["N", "2i", 0.4572, 0.9424, 0.7046], ["N", "2i", 0.4881, 0.4263, 0.7154], ["F", "2i", 0.0016, 0.3642, 0.1729], ["F", "2i", 0.4758, 0.1309, 0.9588]]}}, "measured": ["Measured at 100 K: a = 5.571 Å, b = 11.687 Å, c = 12.149 Å, α = 70.99°, β = 78.91° and γ = 84.63° (Orben and Dittrich, Acta Crystallographica C, 2014; COD 2019555). The relaxed volume is 5.6% smaller. In the measured cell, the relaxed fractional coordinates put every atom within 0.25 Å of its measured place."], "notes_on_the_results": {"notes": ["DFT reaches this structure both by itself and after a learned potential has taken the relaxation's first steps. No distortion of lower symmetry was looked for, except any that an order of spins or orbitals brings, so the crystal may be unstable against one.", "Its volume ends 6% smaller than in the measured structure from which it began. The calculation leaves out thermal and zero-point expansion.", "The strongest bonds, judged by their lengths, form separate C₁₃H₁₂ON₆F₂ and H₂O groups, and the shortest contact between those is H–O at 1.65 Å. Between atoms other than H it is O–O at 2.64 Å.", "The NH₄F in the mixture lies 11 meV per atom below a measured form, which is in space group P6_3mc (COD 2107259).", "No moments survive from a start with parallel spins.", "The band gap is indirect, from the zone-boundary point k = (0.5, 0, 0) to the zone-boundary point k = (0, 0, 0.5). The least direct gap lies at the zone-boundary point k = (0, 0, 0.5). Here k is in the reciprocal axes of the conventional cell."]}, "run_times": {"relaxation_and_ground_state": ["The learned potential PET-MAD, first guess at the structure, which DFT may not use (74 atoms): 87 s on 4 vCPUs (AMD EPYC).", "r²SCAN+rVV10 single point, 2 runs (74 atoms, 16 k-points, spin-polarised): 18 to 28 s each on 16 vCPUs (Intel Xeon).", "r²SCAN+rVV10 relaxation, 4 runs (74 atoms): from 10 s (16 k-points, 2 steps) to 43 s (72 k-points, 2 steps) on 16 vCPUs, summing to 1.9 min.", "r²SCAN+rVV10 single point with band energies, 2 runs (74 atoms, 16 k-points): 13 s (bands at 38 k-points) and 45 s (bands at 86 k-points) on 16 vCPUs.", "Together these used 65 vCPU-minutes."]}}